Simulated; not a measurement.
{"formula": "HfGe2", "space_group": "Fddd", "property": "electric field gradients and quadrupole couplings", "method": {"name": "r²SCAN", "program": "dft", "known_error": "In our tests on 74 crystals, 83 quadrupole couplings of various elements lay typically 10% from the measured ones, and within 25% four times in five, though small ones can be far off."}, "notes": ["The gradients are for atoms at rest. Vzz is the tensor's principal value of largest size. A coupling is the size of eQVzz/h, for the isotope's tabulated quadrupole moment Q (Stone, IAEA, INDC(NDS)-0833, 2021).", "Spin–orbit coupling is left out, which can move the gradients at and beside Hf. In our tests it moved some heavy elements' by next to nothing, and Bi's in Bi₂Se₃ by over half."], "caution": "Some of these results are doubtful; see the notes after them.", "values": {"sites": {"Hf": {"Vzz_1e21_V_per_m2": -7.99, "asymmetry": 0.38, "isotope": "177Hf", "quadrupole_coupling_size_MHz": 651, "highest_NQR_line_MHz": 137}, "Ge": {"Vzz_1e21_V_per_m2": -12.0, "asymmetry": 0.39, "Vzz_axis": "at 71° to its shortest bond (to Ge)", "isotope": "73Ge", "quadrupole_coupling_size_MHz": 56.9, "highest_NQR_line_MHz": 9.37}}}, "structure": {"origin_choice": 2, "cell": {"a": 5.217, "b": 8.911, "c": 9.076}, "sites": [["Hf", "8a", 0.125, 0.125, 0.125], ["Ge", "16f", 0.125, 0.4638, 0.125]], "relaxed_in": "r²SCAN", "starting_structure": "a guess, made by putting other elements into a known structure and scaling its cell"}, "ground_state": {"method": "r²SCAN", "program": "dft", "energy_above_hull_meV_per_atom": 48, "magnetic_order": "none"}, "notes_on_the_results": {"notes": ["By Löwdin's projections, Ge's p orbital along the axis of Vzz holds 1.04 electrons, and the two across it 0.85 each on average. These counts move charge from anions to cations, so they compare only between sites with like neighbours, and to about 0.03 electron. In our tests an imbalance of under 0.2 electron followed the gradient poorly.", "At Hf, a coarser mesh of k-points may change the gradient by up to a quarter, or by 0.04 × 10²¹ V/m² where it is small.", "The remaining notes are on the crystal's structure and ground state.", "The crystal lies 48 meV per atom above another structure of this formula, a measured one (COD 2310673) in space group Cmcm."]}, "run_times": {"this_property": ["r²SCAN single point with electric field gradients (6 atoms, 16×16×16 k-mesh): 19 s on 16 vCPUs (AMD EPYC).", "r²SCAN single point with electric field gradients (6 atoms, 1,764 k-points): 27 s on 4 vCPUs (AMD EPYC).", "r²SCAN single point (6 atoms, 864 k-points): 31 s on 4 vCPUs (AMD EPYC).", "Together these used 8.9 vCPU-minutes."]}}